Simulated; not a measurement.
{"formula": "V2RuPt8", "space_group": "C2/m", "property": "orbital make-up of the electronic states", "method": {"name": "r²SCAN, with Löwdin's projections of the states", "program": "our DFT code", "known_error": "In our tests on 61 crystals, our DFT code and VASP agreed within 0.05 eV on a centre and 1 point on a share nine times in ten, but another choice of orbitals often changes a share by 10 to 60% of itself, and typically moves a centre by 0.1 eV, or by 0.3 for an early metal's d and 0.7 for a metal's p."}, "notes": ["Our DFT code projects the states on free atoms' orbitals, made orthogonal by Löwdin's method, and our own script averages over energy, so counts and shares are approximate.", "A shell's centre is the mean energy of the middle 80% of its filled states, over all its element's atoms, and its marks are the means around their 10% and 90% points. Its count includes its share of the bonds, so a formally empty shell has one too.", "Energies are from the Fermi level, and states are counted down to −12 eV, or −17 for V 3d. A shell may have gaps between its marks, so its centre is a mean and needn't be a level. Weight in a distant band can pull a mark far out, and the centre too.", "Densities of states are of both spins, and are converged to about 5%, except beside narrow peaks and in dips. Those at the Fermi level are averaged over about 0.1 eV, so beside a steep edge they take in its tail.", "The rest of the states lies in shells that aren't named, such as most elements' outer s, or in no orbital, as between the atoms. Most metals' empty p shells aren't projected on, so their neighbours' counts and shares take in part of that weight.", "These states are calculated without spin–orbit coupling, which would split Pt 5d.", "The remaining notes are on the crystal's structure and ground state.", "The magnetic orders were compared without spin–orbit coupling, which is strong on Ru, and can change which is lowest.", "r²SCAN can give a metal moments that are too large, or that the real one lacks, and can choose the wrong order."], "structure": {"cell": {"a": 14.048, "b": 3.888, "c": 6.202, "beta": 106.07}, "sites": [["V", "4i", 0.2772, 0, 0.356], ["Ru", "2a", 0, 0, 0], ["Pt", "4i", 0.0983, 0, 0.4531], ["Pt", "4i", 0.1815, 0, 0.9136], ["Pt", "4i", 0.357, 0, 0.7993], ["Pt", "4i", 0.4526, 0, 0.2681]], "relaxed_in": "r²SCAN", "starting_structure": "a calculated one from the Alexandria database"}, "values": {"filled_shells": {"V 3d": {"electrons_per_atom": 3.8, "centre_eV": -2.37, "lower_mark_eV": -5.7, "upper_mark_eV": -0.3}, "Ru 4d": {"electrons_per_atom": 7.2, "centre_eV": -2.77, "lower_mark_eV": -6.0, "upper_mark_eV": -0.5}, "Pt 5d": {"electrons_per_atom": 8.9, "centre_eV": -3.84, "lower_mark_eV": -6.3, "upper_mark_eV": -1.2}}, "states_at_the_fermi_level_per_eV_per_atom": 0.87, "mean_states_per_eV_per_atom_in_ranges_from_the_fermi_level": {"−1.5 to 0 eV": 0.95, "−0.3 to 0 eV": 0.9, "0 to 0.3 eV": 0.9, "0 to 1.5 eV": 0.93}, "shares_at_the_fermi_level_percent": {"Pt 5d": 47, "V 3d": 27, "Ru 4d": 17, "the rest": 9}, "states_at_the_fermi_level_per_eV_per_atom_of_its_element": {"V 3d": 1.29, "Ru 4d": 1.64, "Pt 5d": 0.57}}, "ground_state": {"method": "r²SCAN", "program": "our DFT code", "energy_above_hull_meV_per_atom": 65, "magnetic_order": "ferrimagnetic"}, "notes_on_the_results": {"notes": ["Within 1.5 eV of the Fermi level the density of states, per eV and atom and averaged over about 0.1 eV, is highest (1.20) at +1.05 eV. Within 1.5 eV of the Fermi level it is lowest (0.66) at the upper end of that range."]}, "run_times": {"this_property": ["Our DFT code, r²SCAN single point with density of states (11 atoms, 600 k-points, 3,564-point k-mesh for the density of states, spin-polarised): 3.5 min on 16 vCPUs (Intel Xeon)."]}}